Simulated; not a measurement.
{"material": "Os(0001) on SiO₂(111) (α-cristobalite structure)", "family": "metal films on oxides and halides", "design": {"metal": "Os(0001)", "substrate": "cristobalite-SiO2(111)"}, "interface": "Os(0001) on SiO₂(111) (α-cristobalite structure)", "metal_structure": "hcp", "model": "A clean film on a clean face, at 0 K. It is strained to a common cell with at least six of its atoms to a layer, and never to a smaller one or a multiple of that, even where the two lattices match, so it usually meets the face at many different sites. The work of adhesion is the work to part them, or twice the metal's surface energy if that is less. The contact angle follows from it by the Young–Dupré equation.", "method": "r²SCAN+rVV10 with PAW, in the DFT code. The learned potential PET-MAD searched for the face's reconstruction and the film's placing, and DFT relaxed the lowest that it found, with the ceramic's lower half held and the film's outer layers rigid. There is no dipole correction. The film was laid on two reconstructions. The first is from a search of the face's smallest cell, and the second is the lowest that fits this cell from further searches, of larger cells too. The work is counted from the more stable interface, which is the second, to the lower of the two bare slabs and of the two free films. The structures, the distances and the work before the sides relax are that interface's. Each material's crystal, the ceramic's surface energy and the metal's were calculated once beforehand, and aren't among this design's timed runs. The crystals are from the DFT code, and a surface energy whose method isn't given above is from the DFT code.", "check_against_measurements": {"summary": "The work of adhesion was compared with published wetting, mostly read at second hand (Harding 1970, Ogino 1973, Li 1992, Gladkikh 2015, and others). Nearly all is of liquid drops, whose works were divided by 0.78, the median ratio of the liquids' measured tensions to the calculated surface energies. On 46 pairs, changes were 0.73 J/m² off, against 0.84 for predicting none, but changes of substrate alone were no better than predicting none, and Fe, Co and Ni on silica came out about 1 J/m² too low. So the least change is supported only for a change of metal. A single contact angle, fitted to all pairs, does better, at 0.60. Pairs that reacted in the laboratory were left out, though some are allowed here, such as Ti on MgO. The angle was not scored, and the height and the barrier are unchecked. Three pairs that were found later, on Y₂O₃ and BaTiO₃, were missed by 0.4 to 0.6 J/m², and leave those figures nearly as they are. Only 16 of the listed crystals were compared, so the rest are unchecked, as are films of Sb, Bi and compounds.", "properties": {"work of adhesion": {"bar": "missed, with an error in a change of 0.73 J/m² where at most 0.45 was allowed, and 73% of signs right where 80% were needed", "least_change_taken_as_resolved": "0.8 J/m²"}}, "failed": {"a work of adhesion's change between two substrates": "an error in a change of 0.68 J/m², against a bar of 0.45 and 0.60 for predicting no change"}}, "caution": "Some of these results are doubtful; see the notes after them.", "work_of_adhesion_J_per_m2": 0.27, "work_to_part_J_per_m2": 0.27, "work_to_part_before_sides_relax_J_per_m2": 0.28, "work_to_part_by_PET_MAD_J_per_m2": 0.05, "given_back_as_sides_relax_J_per_m2": {"film": 0.0, "ceramic": 0.0}, "contact_angle_degrees": 158, "metal_surface_energy_J_per_m2": 3.64, "ceramic_surface_energy_mean_of_both_faces_J_per_m2": null, "first_layer_above_highest_ceramic_atom_angstrom": null, "first_layer_to_nearest_ceramic_atom": null, "in_the_top_angstrom_of_a_cell_of_the_bare_face": "6 O and 4 Si, over the 2 cells that the film spans, for the reconstruction under the film", "area_angstrom2": 105.0, "film_principal_strains": [0.0041, -0.047], "angle_as_laid_between_film_shortest_in_plane_bond_and_face_shortest_repeat_degrees": 20.1, "k_mesh": [4, 2, 1], "electron_barrier_with_HSE06_edges_eV": 3.5, "ceramic_HSE06_gap_on_its_mesh_eV": 7.63, "barrier_range_over_the_middle_atoms_eV": 0.48, "barrier_definition": "The bulk's HSE06 conduction edge, lined up on the electrostatic potential at the slab's middle atoms, less the slab's r²SCAN+rVV10 Fermi level. The range is the span of those atoms' line-ups. That span is between single sites of a thin, relaxed slab, and isn't the mean's error. In 173 test designs the innermost atoms alone moved the mean by at most about 0.25 eV.", "crystals": ["SiO₂ is indexed in P41212, with a = 4.897 Å, c = 6.746 Å, as DFT relaxed it. It started from the Crystallography Open Database's entry 9009686, which PET-MAD relaxed first."], "structure_relaxed_by_PET_MAD": {"cell_angstrom": [[6.925, 0.0, 0.0], [0.0, 15.165, 0.0], [0.0, 0.0, 32.273]], "elements": ["Si", "Si", "O", "O", "O", "O", "O", "O", "Si", "Si", "O", "O", "O", "O", "O", "O", "Si", "Si", "O", "O", "Si", "Si", "O", "O", "Si", "Si", "O", "O", "O", "O", "O", "O", "Si", "Si", "O", "O", "O", "O", "O", "O", "Si", "Si", "O", "O", "Si", "Si", "O", "O", "Si", "Si", "O", "O", "O", "O", "O", "O", "Si", "Si", "O", "O", "O", "O", "O", "O", "Si", "Si", "O", "O", "Si", "Si", "O", "O", "Si", "Si", "O", "O", "O", "O", "O", "O", "Si", "Si", "O", "O", "O", "O", "O", "O", "Si", "Si", "O", "O", "Si", "Si", "O", "O", "Os", "Os", "Os", "Os", "Os", "Os", "Os", "Os", "Os", "Os", "Os", "Os", "Os", "Os", "Os", "Os", "Os", "Os", "Os", "Os", "Os", "Os", "Os", "Os", "Os", "Os", "Os", "Os", "Os", "Os", "Os", "Os", "Os", "Os", "Os", "Os", "Os", "Os", "Os", "Os", "Os", "Os", "Os", "Os", "Os", "Os", "Os", "Os", "Os", "Os", "Os", "Os", "Os", "Os", "Os", "Os", "Os", "Os", "Os", "Os", "Os", "Os", "Os", "Os", "Os", "Os", "Os", "Os"], "positions_angstrom": [[4.87, 2.553, 6.587], [1.407, 10.136, 6.587], [4.514, 3.784, 5.529], [1.052, 11.367, 5.529], [6.15, 6.009, 5.5], [2.687, 13.591, 5.5], [5.914, 1.303, 6.311], [2.451, 8.885, 6.311], [4.799, 5.378, 5.773], [1.336, 12.96, 5.773], [3.436, 1.876, 6.882], [6.899, 9.458, 6.882], [5.54, 3.483, 7.754], [2.077, 11.066, 7.754], [3.511, 6.26, 6.253], [0.048, 13.843, 6.253], [3.191, 7.64, 7.12], [6.654, 0.058, 7.12], [1.288, 3.142, 7.768], [4.75, 10.724, 7.768], [2.195, 1.812, 7.914], [5.657, 9.394, 7.914], [1.179, 0.565, 7.672], [4.642, 8.147, 7.672], [0.019, 3.789, 8.517], [3.481, 11.372, 8.517], [0.3, 5.366, 8.651], [3.763, 12.949, 8.651], [2.214, 7.22, 8.347], [5.677, 14.802, 8.347], [2.909, 1.812, 9.36], [6.372, 9.394, 9.36], [1.39, 6.3, 9.413], [4.853, 13.882, 9.413], [6.722, 3.077, 9.958], [3.26, 10.66, 9.958], [2.387, 5.367, 10.265], [5.85, 12.949, 10.265], [0.516, 7.231, 10.412], [3.979, 14.813, 10.412], [3.456, 1.141, 10.718], [6.918, 8.723, 10.718], [4.715, 4.555, 10.861], [1.253, 12.137, 10.861], [5.622, 3.244, 11.119], [2.16, 10.826, 11.119], [4.715, 1.932, 11.377], [1.253, 9.515, 11.377], [3.463, 5.339, 11.508], [0.0, 12.921, 11.508], [3.949, 6.813, 11.923], [0.487, 14.396, 11.923], [2.323, 1.1, 11.826], [5.782, 8.687, 11.821], [6.331, 3.44, 12.586], [2.868, 11.027, 12.586], [1.43, 0.2, 12.785], [4.893, 7.785, 12.781], [2.633, 4.709, 12.752], [6.104, 12.291, 12.758], [5.787, 6.918, 13.839], [2.317, 14.496, 13.85], [0.56, 1.266, 13.582], [4.021, 8.852, 13.575], [6.822, 2.678, 13.917], [3.359, 10.263, 13.916], [2.102, 6.169, 15.033], [5.575, 13.746, 15.044], [2.286, 4.674, 14.326], [5.754, 12.252, 14.332], [1.007, 3.698, 14.596], [4.47, 11.281, 14.597], [5.79, 7.06, 15.455], [2.326, 14.639, 15.466], [3.375, 0.702, 15.833], [6.838, 8.289, 15.826], [5.598, 2.18, 14.901], [2.136, 9.767, 14.901], [3.667, 4.141, 15.001], [0.203, 11.715, 15.016], [4.737, 1.592, 16.154], [1.274, 9.177, 16.153], [5.79, 5.486, 16.08], [2.324, 13.065, 16.09], [5.554, 0.432, 16.993], [2.094, 8.019, 16.99], [4.598, 3.002, 17.048], [1.142, 10.579, 17.06], [4.458, 4.51, 16.375], [0.996, 12.087, 16.388], [0.87, -0.003, 15.949], [4.329, 7.582, 15.921], [2.947, 6.824, 16.297], [6.412, 14.399, 16.313], [3.419, 5.516, 17.195], [6.881, 13.087, 17.215], [3.456, 3.944, 20.284], [1.012, 3.056, 20.287], [5.495, 2.163, 20.279], [3.869, 6.623, 20.276], [1.416, 5.73, 20.283], [5.904, 4.839, 20.279], [4.272, 9.304, 20.281], [1.831, 8.402, 20.27], [6.309, 7.518, 20.274], [4.677, 11.975, 20.278], [2.235, 11.086, 20.272], [6.715, 10.19, 20.273], [5.081, 14.658, 20.275], [2.644, 13.758, 20.271], [0.195, 12.877, 20.264], [3.047, 16.437, 20.275], [0.608, 15.549, 20.276], [4.397, 5.172, 22.403], [1.953, 4.279, 22.401], [6.431, 3.387, 22.4], [4.804, 7.844, 22.394], [2.361, 6.957, 22.398], [6.842, 6.062, 22.396], [5.214, 10.521, 22.394], [2.764, 9.632, 22.396], [0.324, 8.74, 22.393], [5.619, 13.203, 22.393], [3.173, 12.303, 22.391], [0.727, 11.42, 22.392], [6.026, 15.877, 22.397], [3.582, 14.981, 22.396], [1.137, 14.089, 22.393], [3.987, 2.494, 22.399], [1.545, 16.764, 22.399], [3.447, 3.974, 24.617], [1.003, 3.082, 24.617], [5.484, 2.19, 24.617], [3.854, 6.651, 24.617], [1.41, 5.759, 24.617], [5.891, 4.866, 24.617], [4.262, 9.327, 24.617], [1.818, 8.435, 24.617], [6.299, 7.543, 24.617], [4.669, 12.003, 24.617], [2.225, 11.111, 24.617], [6.706, 10.219, 24.617], [5.077, 14.679, 24.617], [2.632, 13.787, 24.617], [0.188, 12.895, 24.617], [3.04, 16.463, 24.617], [0.596, 15.571, 24.617], [4.398, 5.164, 26.773], [1.954, 4.272, 26.773], [6.435, 3.38, 26.773], [4.805, 7.84, 26.773], [2.361, 6.948, 26.773], [6.842, 6.056, 26.773], [5.212, 10.516, 26.773], [2.768, 9.624, 26.773], [0.324, 8.732, 26.773], [5.62, 13.192, 26.773], [3.176, 12.3, 26.773], [0.731, 11.408, 26.773], [6.027, 15.869, 26.773], [3.583, 14.977, 26.773], [1.139, 14.084, 26.773], [3.99, 2.488, 26.773], [1.546, 16.761, 26.773]]}, "structure_relaxed_by_DFT": {"cell_angstrom": [[6.925, 0.0, 0.0], [0.0, 15.165, 0.0], [0.0, 0.0, 32.273]], "elements": ["Si", "Si", "O", "O", "O", "O", "O", "O", "Si", "Si", "O", "O", "O", "O", "O", "O", "Si", "Si", "O", "O", "Si", "Si", "O", "O", "Si", "Si", "O", "O", "O", "O", "O", "O", "Si", "Si", "O", "O", "O", "O", "O", "O", "Si", "Si", "O", "O", "Si", "Si", "O", "O", "Si", "Si", "O", "O", "O", "O", "O", "O", "Si", "Si", "O", "O", "O", "O", "O", "O", "Si", "Si", "O", "O", "Si", "Si", "O", "O", "Si", "Si", "O", "O", "O", "O", "O", "O", "Si", "Si", "O", "O", "O", "O", "O", "O", "Si", "Si", "O", "O", "Si", "Si", "O", "O", "Os", "Os", "Os", "Os", "Os", "Os", "Os", "Os", "Os", "Os", "Os", "Os", "Os", "Os", "Os", "Os", "Os", "Os", "Os", "Os", "Os", "Os", "Os", "Os", "Os", "Os", "Os", "Os", "Os", "Os", "Os", "Os", "Os", "Os", "Os", "Os", "Os", "Os", "Os", "Os", "Os", "Os", "Os", "Os", "Os", "Os", "Os", "Os", "Os", "Os", "Os", "Os", "Os", "Os", "Os", "Os", "Os", "Os", "Os", "Os", "Os", "Os", "Os", "Os", "Os", "Os", "Os", "Os"], "positions_angstrom": [[4.87, 2.553, 6.587], [1.407, 10.136, 6.587], [4.514, 3.784, 5.529], [1.052, 11.367, 5.529], [6.15, 6.009, 5.5], [2.687, 13.591, 5.5], [5.914, 1.303, 6.311], [2.451, 8.885, 6.311], [4.799, 5.378, 5.773], [1.336, 12.96, 5.773], [3.436, 1.876, 6.882], [6.899, 9.458, 6.882], [5.54, 3.483, 7.754], [2.077, 11.066, 7.754], [3.511, 6.26, 6.253], [0.048, 13.843, 6.253], [3.191, 7.64, 7.12], [6.654, 0.058, 7.12], [1.288, 3.142, 7.768], [4.75, 10.724, 7.768], [2.195, 1.812, 7.914], [5.657, 9.394, 7.914], [1.179, 0.565, 7.672], [4.642, 8.147, 7.672], [0.019, 3.789, 8.517], [3.481, 11.372, 8.517], [0.3, 5.366, 8.651], [3.763, 12.949, 8.651], [2.214, 7.22, 8.347], [5.677, 14.802, 8.347], [2.909, 1.812, 9.36], [6.372, 9.394, 9.36], [1.39, 6.3, 9.413], [4.853, 13.882, 9.413], [6.722, 3.077, 9.958], [3.26, 10.66, 9.958], [2.387, 5.367, 10.265], [5.85, 12.949, 10.265], [0.516, 7.231, 10.412], [3.979, 14.813, 10.412], [3.456, 1.141, 10.718], [6.918, 8.723, 10.718], [4.715, 4.555, 10.861], [1.253, 12.137, 10.861], [5.622, 3.244, 11.119], [2.16, 10.826, 11.119], [4.715, 1.932, 11.377], [1.253, 9.515, 11.377], [3.463, 5.339, 11.508], [0.0, 12.921, 11.508], [3.946, 6.817, 11.905], [0.481, 14.401, 11.906], [2.313, 1.1, 11.809], [5.773, 8.687, 11.807], [6.34, 3.452, 12.571], [2.876, 11.037, 12.572], [1.423, 0.201, 12.781], [4.885, 7.786, 12.778], [2.64, 4.696, 12.74], [6.109, 12.278, 12.745], [5.779, 6.925, 13.829], [2.311, 14.499, 13.833], [0.545, 1.271, 13.556], [4.0, 8.853, 13.549], [6.824, 2.688, 13.912], [3.36, 10.271, 13.911], [2.109, 6.178, 15.001], [5.575, 13.751, 15.013], [2.293, 4.677, 14.322], [5.76, 12.254, 14.327], [1.012, 3.701, 14.582], [4.478, 11.278, 14.581], [5.792, 7.067, 15.455], [2.328, 14.645, 15.459], [3.375, 0.718, 15.795], [6.84, 8.303, 15.798], [5.598, 2.192, 14.877], [2.136, 9.781, 14.882], [3.673, 4.144, 14.987], [0.212, 11.723, 14.998], [4.739, 1.602, 16.137], [1.277, 9.188, 16.141], [5.79, 5.492, 16.058], [2.328, 13.071, 16.067], [5.555, 0.438, 16.957], [2.097, 8.027, 16.959], [4.608, 3.01, 17.022], [1.148, 10.591, 17.034], [4.461, 4.519, 16.366], [1.0, 12.098, 16.377], [0.866, 0.003, 15.914], [4.329, 7.595, 15.902], [2.95, 6.832, 16.278], [6.412, 14.406, 16.29], [3.414, 5.522, 17.164], [6.877, 13.095, 17.185], [3.444, 3.958, 20.265], [1.002, 3.072, 20.255], [5.484, 2.18, 20.26], [3.859, 6.636, 20.259], [1.404, 5.745, 20.261], [5.894, 4.854, 20.26], [4.262, 9.315, 20.251], [1.818, 8.418, 20.253], [6.297, 7.53, 20.252], [4.666, 11.989, 20.253], [2.226, 11.1, 20.252], [6.702, 10.203, 20.254], [5.071, 14.674, 20.257], [2.635, 13.774, 20.251], [0.185, 12.891, 20.244], [3.036, 16.45, 20.257], [0.597, 15.564, 20.258], [4.393, 5.167, 22.379], [1.947, 4.275, 22.377], [6.429, 3.383, 22.377], [4.799, 7.843, 22.37], [2.355, 6.952, 22.376], [6.837, 6.059, 22.375], [5.208, 10.518, 22.37], [2.762, 9.628, 22.372], [0.319, 8.736, 22.371], [5.613, 13.197, 22.371], [3.169, 12.302, 22.368], [0.724, 11.414, 22.369], [6.021, 15.872, 22.375], [3.576, 14.979, 22.374], [1.132, 14.087, 22.37], [3.983, 2.491, 22.375], [1.54, 16.763, 22.376], [3.445, 3.967, 24.557], [1.001, 3.075, 24.557], [5.482, 2.183, 24.557], [3.852, 6.643, 24.557], [1.408, 5.751, 24.557], [5.889, 4.859, 24.557], [4.26, 9.319, 24.557], [1.816, 8.427, 24.557], [6.297, 7.535, 24.557], [4.667, 11.995, 24.557], [2.223, 11.103, 24.557], [6.704, 10.211, 24.557], [5.074, 14.672, 24.557], [2.63, 13.78, 24.557], [0.186, 12.888, 24.557], [3.038, 16.456, 24.557], [0.593, 15.564, 24.557], [4.396, 5.156, 26.713], [1.951, 4.264, 26.713], [6.432, 3.372, 26.713], [4.803, 7.832, 26.713], [2.359, 6.94, 26.713], [6.84, 6.048, 26.713], [5.21, 10.509, 26.713], [2.766, 9.617, 26.713], [0.322, 8.725, 26.713], [5.618, 13.185, 26.713], [3.174, 12.293, 26.713], [0.729, 11.401, 26.713], [6.025, 15.861, 26.713], [3.581, 14.969, 26.713], [1.137, 14.077, 26.713], [3.988, 2.48, 26.713], [1.544, 16.753, 26.713]]}, "notes_on_the_results": {"warnings": ["The face's reconstructions come from short searches, so the film or the bare face may prefer yet another.", "The film lies far from the ceramic, and its relaxation tested each atom's force but not the net pull on the film. So it may lie a little high, which would make the work to part a little low."], "why_null": "Values of ceramic_surface_energy_mean_of_both_faces_J_per_m2, first_layer_above_highest_ceramic_atom_angstrom and first_layer_to_nearest_ceramic_atom that aren't known to be sound are left out."}, "run_times": ["search of a film's placings with PET-MAD (164 atoms): 196 s on 16 vCPUs (AMD EPYC).", "r²SCAN+rVV10 relaxation of a slab, 5 runs (68 to 164 atoms): 102 to 785 s each on 16 vCPUs (AMD EPYC, Intel Xeon).", "r²SCAN+rVV10 single point of a bare slab, 2 runs (96 atoms): 42 to 151 s each on 16 vCPUs (Intel Xeon).", "r²SCAN+rVV10 single point of a bare film in the DFT code, 2 runs (68 atoms): 84 to 308 s each on 16 vCPUs (AMD EPYC, Intel Xeon).", "r²SCAN+rVV10 single point of a joined cell, 2 runs (164 atoms): 134 to 179 s each on 16 vCPUs (AMD EPYC, Intel Xeon).", "r²SCAN+rVV10 single point of a crystal (12 atoms): 40 s on 16 vCPUs (Intel Xeon).", "HSE06 single point of a crystal (12 atoms): 16 s on 16 vCPUs (Intel Xeon).", "search of a film's placings with PET-MAD (164 atoms): 100 s on 16 vCPUs (Intel Xeon).", "r²SCAN+rVV10 relaxation of a joined cell (164 atoms): 1,292 s on 16 vCPUs (Intel Xeon).", "r²SCAN+rVV10 relaxation of a bare slab, 2 runs (96 atoms): 72 to 121 s each on 16 vCPUs (Intel Xeon).", "r²SCAN+rVV10 relaxation of a bare film in the DFT code, 2 runs (68 atoms): 296 to 349 s each on 16 vCPUs (Intel Xeon)."]}